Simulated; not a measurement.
{"formula": "MgHg2", "space_group": "I4/mmm", "property": "relaxed structure and formation energy", "method": {"name": "r²SCAN", "program": "our DFT code", "known_error": "On alloys and other crystals with few anions or none in our tests, it missed measured formation enthalpies by 0.05 eV per atom and volumes by 1.5% on average. Its competing phases and elements may have used one too. Put on one zero, their energies agreed within 0.13 meV per atom in nine of ten, but about one magnetic run in fifty ended in another state."}, "notes": ["A learned potential took the relaxation's first steps, and DFT finished it. No distortion of lower symmetry was looked for, except any that an order of spins or orbitals brings, so the crystal may be unstable against one.", "The values with spin–orbit coupling rest on a further run, with no atom moved. All the others leave it out. In our tests on six compounds, our DFT code and VASP differed by 0.01 eV per atom on average in the coupling's effect on the formation energy.", "The hull is built from a list of measured and predicted phases of these elements, in the same method. Most of those were relaxed by a learned potential and then loosely by DFT, which in a few left the potential's cell as it was.", "The states at the Fermi level are averaged over about 0.1 eV.", "The formation energy is relative to hcp Mg and solid Hg."], "caution": "Some of these results are doubtful; see the notes after them.", "structure": {"cell": {"a": 3.866, "c": 8.725}, "sites": [["Mg", "2a", 0, 0, 0], ["Hg", "4e", 0, 0, 0.3329]], "relaxed_in": "r²SCAN", "before_relaxation": {"source": "a measured one from the Crystallography Open Database", "space_group": "I4/mmm", "cell": {"a": 3.838, "c": 8.799}, "sites": [["Mg", "2a", 0, 0, 0], ["Hg", "4e", 0, 0, 0.333]]}}, "values": {"formation_energy_eV_per_atom": -0.131, "energy_above_hull_meV_per_atom": 19, "cohesive_energy_eV_per_atom": 1.01, "band_gap_eV": 0.0, "states_at_fermi_level_per_eV_per_atom": 0.25, "unenhanced_sommerfeld_coefficient_mJ_per_K2_per_mol_of_atoms": 0.6, "density_g_per_cm3": 10.84, "volume_Å3_per_atom": 21.73, "magnetic_order": "none", "formation_energy_with_spin_orbit_eV_per_atom": -0.184, "band_gap_with_spin_orbit_eV": 0.0, "states_at_fermi_level_with_spin_orbit_per_eV_per_atom": 0.25, "dimensions_of_bonding": 3, "is_polar": false, "nearest_neighbours_Å": {"Mg–Hg": 2.9}, "neighbours": {"Mg": "10 Hg (2 at 2.90 and 8 at 3.10 Å)", "Hg": "5 Mg (1 at 2.90 and 4 at 3.10 Å) and 5 Hg (1 at 2.92 and 4 at 3.09 Å)"}, "shortest_distances_of_other_pairs_Å": {"Mg–Mg": 3.87}, "lowest_mixture_of_other_formulas": [{"formula": "MgHg", "space_group": "Pm-3m", "share_of_atoms": 0.667, "formation_energy_eV_per_atom": -0.225, "structure_is_from": "the Materials Project"}, {"formula": "Hg", "share_of_atoms": 0.333}], "energy_above_that_mixture_meV_per_atom": 19}, "measured": ["Measured at an unlisted temperature: a = 3.838 Å and c = 8.799 Å (Brauer and Rudolph, Zeitschrift für anorganische und allgemeine Chemie 248, 405, 1941; COD 1523296). Cells that old were often given in kX units, and so may be 0.2% too short. The relaxed volume is 0.6% larger. In the measured cell, the relaxed fractional coordinates put every atom within 0.01 Å of its measured place.", "Measured: band gap 0 eV (tI6 (MoSi2), a metal, no gap).", "Measured: formation enthalpy -60.5 kJ/mol (298 K, Knudsen effusion mass spectrometry).", "Measured: volume 21.60 Å³/atom (diffraction)."], "notes_on_the_results": {"notes": ["Another structure of this formula, one from the Materials Project in space group C2/c, lies 3 meV per atom below the crystal, which counts as a tie, and has nearly the same volume.", "The relaxed crystal is itself among the listed phases, one from the Materials Project, and the Materials Project or the COD lists a sample in its space group.", "No lower state came from starting with parallel spins."]}, "run_times": {"relaxation_and_ground_state": ["Our DFT code, r²SCAN single point, 4 runs (3 atoms): from 6 s (128 k-points, spin-polarised) to 9 s (512 k-points, spin-polarised, light settings) on 4 vCPUs (AMD EPYC), summing to 29 s.", "Our DFT code, r²SCAN relaxation (3 atoms, 600 k-points, 5 steps): 14 s on 4 vCPUs (AMD EPYC).", "Our DFT code, r²SCAN relaxation (3 atoms, 3,200 k-points, 5 steps): 10 s on 16 vCPUs (AMD EPYC).", "Our DFT code, r²SCAN single point with band energies (3 atoms, 800 k-points, bands at 278 k-points): 17 s on 4 vCPUs (AMD EPYC).", "Our DFT code, r²SCAN single point with density of states (3 atoms, 2,025 k-points): 15 s on 4 vCPUs (AMD EPYC).", "Our DFT code, r²SCAN+SOC single point with density of states (3 atoms, 2,025 k-points): 9 s on 16 vCPUs (AMD EPYC).", "Together these used 10 vCPU-minutes."]}}